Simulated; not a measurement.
{"formula": "La3Mg2In4", "space_group": "C2/m", "property": "plasma frequency and Fermi velocity", "method": {"name": "r²SCAN", "program": "The DFT code and BoltzTraP2 26.3.1", "known_error": "In our tests on 28 metals, its plasma frequencies missed the measured ones by 13% in the median and were mostly too high, most of all in the magnets Fe and FeSn, at 1.7 and 2.6 times the measured."}, "notes": ["BoltzTraP2 interpolated the bands from 614 irreducible k-points. The sums over the Fermi surface are at 300 K, without spin–orbit coupling. The plasma frequency is Drude's, unscreened. All electrons are taken to have one mean free path λ, which isn't calculated. Correlations that make electrons heavier are left out."], "structure": {"cell": {"a": 11.788, "b": 4.976, "c": 9.543, "beta": 112.26}, "sites": [["La", "2a", 0, 0, 0], ["La", "4i", 0.3337, 0, 0.3316], ["Mg", "4i", 0.3892, 0, 0.7201], ["In", "4i", 0.0759, 0, 0.4105], ["In", "4i", 0.3047, 0, 0.9694]], "relaxed_in": "r²SCAN", "starting_structure": "a calculated one from the Alexandria database"}, "values": {"plasma_frequency_eV": 2.34, "rms_fermi_velocity_1e5_m_per_s": 3.39, "resistivity_times_mean_free_path_1e-16_ohm_m2": 31.7, "lowest_plasma_frequency_eV": 1.72, "highest_plasma_frequency_eV": 2.66, "resistivity_times_mean_free_path_along_best_axis_1e-16_ohm_m2": 24.0, "resistivity_times_mean_free_path_along_worst_axis_1e-16_ohm_m2": 54.2}, "ground_state": {"method": "r²SCAN", "program": "dft", "energy_above_hull_meV_per_atom": 22, "magnetic_order": "none"}, "notes_on_the_results": {"notes": ["The plasma frequency is 2.66 eV along a, 2.53 along b and 1.72 normal to the ab plane, with a root mean square of 2.34. On their own k-mesh, these sums have 0.53 states per eV and atom at the Fermi level.", "The resistivity times λ is 24.0 × 10⁻¹⁶ Ω m² along a, 29.0 along b and 54.2 normal to the ab plane, with a harmonic mean of 31.7."]}, "run_times": {"this_property": ["r²SCAN single point with band energies, 5 runs (9 atoms, 192 k-points): from 12 s (bands at 85 k-points) to 28 s (bands at 614 k-points) on 16 vCPUs (AMD EPYC), summing to 1.8 min.", "BoltzTraP2, band interpolation and Boltzmann transport, 3 runs (9 atoms): from 3 s (5 bands, 85 irreducible k-points) to 3 s (6 bands, 614 irreducible k-points) on 4 vCPUs (Intel Xeon), summing to 9 s.", "Together these used 30 vCPU-minutes."]}}